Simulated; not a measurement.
{"formula": "CaAg2Zn", "space_group": "Cmcm", "property": "plasma frequency and Fermi velocity", "method": {"name": "r²SCAN", "program": "The DFT code and BoltzTraP2 26.3.1", "known_error": "In our tests on 28 metals, its plasma frequencies missed the measured ones by 13% in the median and were mostly too high, most of all in the magnets Fe and FeSn, at 1.7 and 2.6 times the measured."}, "notes": ["BoltzTraP2 interpolated the bands from 1410 irreducible k-points. The sums over the Fermi surface are at 300 K, without spin–orbit coupling. The plasma frequency is Drude's, unscreened. All electrons are taken to have one mean free path λ, which isn't calculated. Correlations that make electrons heavier are left out."], "caution": "The crystal's structure or ground state is in some doubt; see the notes after the results.", "structure": {"cell": {"a": 3.922, "b": 19.609, "c": 4.465}, "sites": [["Ca", "4c", 0, 0.1018, 0.25], ["Ag", "4c", 0, 0.461, 0.25], ["Ag", "4c", 0, 0.742, 0.25], ["Zn", "4c", 0, 0.3308, 0.25]], "relaxed_in": "r²SCAN", "starting_structure": "a calculated one from the Alexandria database"}, "values": {"plasma_frequency_eV": 5.08, "rms_fermi_velocity_1e5_m_per_s": 7.43, "resistivity_times_mean_free_path_1e-16_ohm_m2": 15.3, "lowest_plasma_frequency_eV": 4.74, "highest_plasma_frequency_eV": 5.54, "resistivity_times_mean_free_path_along_best_axis_1e-16_ohm_m2": 12.5, "resistivity_times_mean_free_path_along_worst_axis_1e-16_ohm_m2": 17.3}, "ground_state": {"method": "r²SCAN", "program": "dft", "energy_above_hull_meV_per_atom": 43, "magnetic_order": "none"}, "notes_on_the_results": {"notes": ["The plasma frequency is 5.54 eV along c, 4.91 along a and 4.74 along b, with a root mean square of 5.08. On their own k-mesh, these sums have 0.38 states per eV and atom at the Fermi level.", "The resistivity times λ is 12.5 × 10⁻¹⁶ Ω m² along c, 17.1 along a and 17.3 along b, with a harmonic mean of 15.3.", "The remaining notes are on the crystal's structure and ground state.", "Another structure of this formula, one built by analogy with a form of CaAg₂Al, in space group Pnma, lies 42 meV per atom below the crystal."]}, "run_times": {"this_property": ["r²SCAN single point with band energies (8 atoms, 240 k-points, bands at 85 k-points): 21 s on 4 vCPUs (Intel Xeon).", "r²SCAN single point with band energies, 7 runs (8 atoms, 240 k-points): from 9 s (bands at 705 k-points) to 19 s (bands at 320 k-points) on 16 vCPUs, summing to 92 s.", "BoltzTraP2, band interpolation and Boltzmann transport, 4 runs (8 atoms): from 8 s (8 bands, 85 irreducible k-points) to 17 s (8 bands, 1,410 irreducible k-points) on 4 vCPUs (AMD EPYC), summing to 45 s.", "Together these used 29 vCPU-minutes."]}}